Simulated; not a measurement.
{"formula": "Nb3Co4Ga2", "space_group": "P-3m1", "property": "plasma frequency and Fermi velocity", "method": {"name": "r²SCAN", "program": "The DFT code and BoltzTraP2 26.3.1", "known_error": "In our tests on 28 metals, its plasma frequencies missed the measured ones by 13% in the median and were mostly too high, most of all in the magnets Fe and FeSn, at 1.7 and 2.6 times the measured."}, "notes": ["BoltzTraP2 interpolated the bands from 564 irreducible k-points. The sums over the Fermi surface are at 300 K, without spin–orbit coupling. The plasma frequency is Drude's, unscreened. All electrons are taken to have one mean free path λ, which isn't calculated. Correlations that make electrons heavier are left out.", "These are the figures of the magnetic order that is given, and can change much with that order.", "The remaining notes are on the crystal's structure and ground state.", "r²SCAN puts the magnetic metals Cr, Fe and Co too low in energy beside many of their compounds, so one that has been made can seem unstable, most of all where that element is among its competing phases.", "r²SCAN can give a metal moments that are too large, or that the real one lacks, and can choose the wrong order."], "values": {"plasma_frequency_eV": 2.1, "rms_fermi_velocity_1e5_m_per_s": 2.35, "resistivity_times_mean_free_path_1e-16_ohm_m2": 28.3, "lowest_plasma_frequency_eV": 2.03, "highest_plasma_frequency_eV": 2.23, "resistivity_times_mean_free_path_along_best_axis_1e-16_ohm_m2": 26.3, "resistivity_times_mean_free_path_along_worst_axis_1e-16_ohm_m2": 29.4, "spin_polarisation_of_current_percent": 90}, "structure": {"cell": {"a": 4.235, "c": 7.928}, "sites": [["Nb", "1a", 0, 0, 0], ["Nb", "2d", "1/3", "2/3", 0.4202], ["Co", "2c", 0, 0, 0.3331], ["Co", "2d", "1/3", "2/3", 0.1007], ["Ga", "2d", "1/3", "2/3", 0.7825]], "relaxed_in": "r²SCAN", "starting_structure": "a calculated one from the Alexandria database"}, "ground_state": {"method": "r²SCAN", "program": "dft", "energy_above_hull_meV_per_atom": 96, "magnetic_order": "ferromagnetic"}, "notes_on_the_results": {"notes": ["The plasma frequency is 2.03 eV in the ab plane and 2.23 along c, with a root mean square of 2.10.", "The resistivity times λ is 29.4 × 10⁻¹⁶ Ω m² in the ab plane and 26.3 along c, with a harmonic mean of 28.3.", "The mean plasma frequency is 2.04 eV for the majority spin and 0.46 eV for the minority spin, which add in squares. In these sums the two spins have 0.39 and 0.03 states per eV and atom, with root-mean-square velocities of 2.37 and 2.05 × 10⁵ m/s. With one relaxation time, the current's spin polarisation is 90%, in favour of the majority spin."]}, "run_times": {"this_property": ["r²SCAN single point with band energies, 5 runs (9 atoms, 900 k-points, spin-polarised): from 25 s (bands at 564 k-points) to 51 s (bands at 320 k-points) on 16 vCPUs, summing to 2.9 min.", "BoltzTraP2, band interpolation and Boltzmann transport, 3 runs (9 atoms, 7 bands): from 5 s (84 irreducible k-points) to 11 s (564 irreducible k-points) on 4 vCPUs (AMD EPYC), summing to 21 s.", "Together these used 48 vCPU-minutes."]}}